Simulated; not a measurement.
{"formula": "AgZnF4", "space_group": "P2_1/c", "property": "magnetic ordering temperature, exchange couplings and magnons", "method": {"name": "r²SCAN fit to collinear orders' energies, with a classical Monte Carlo", "program": "The DFT code and UppASD 6.0.2", "known_error": "Our tests had too few crystals with such spins to give its error."}, "notes": ["These values belong to the calculated collinear order, which may well not be the real one, and another order would have others.", "The couplings are from the energies of collinear orders, with the relaxed crystal held. 21 runs were made, in cells of up to 24 atoms. The k-meshes have 60 to 120 points.", "The model leaves out anisotropy, which can hold a collinear order against a small gain.", "The Curie–Weiss temperature is much rougher than an ordering temperature, and can have the wrong sign where couplings compete.", "A coupling's neighbours are the number of such pairs that an atom of its first site has, on average.", "With the same couplings, quantum spins S would have mean-field and Curie–Weiss temperatures (S + 1)/S times as large as these classical ones.", "The remaining notes are on the crystal's structure and ground state.", "r²SCAN can choose the wrong magnetic order, or give one to a crystal that really has none."], "caution": "Some of these results are doubtful; see the notes after them.", "values": {"neel_temperature_K": null, "mean_field_temperature_K": null, "curie_weiss_temperature_K": -22, "model_keeps_the_order": false, "magnon_bandwidth_meV": null, "mean_spins_with_what_they_induce_μB": {"Ag": 1.0}, "chief_couplings": [{"pair": "Ag–Ag", "distance_Å": 3.8, "neighbours": 4, "spins": "half opposed", "J_meV": -0.16}, {"pair": "Ag–Ag", "distance_Å": 4.92, "neighbours": 2, "spins": "parallel", "J_meV": -0.39}, {"pair": "Ag–Ag", "distance_Å": 5.67, "neighbours": 2, "spins": "opposed", "J_meV": -1.16}, {"pair": "Ag–Ag", "distance_Å": 6.09, "neighbours": 4, "spins": "half opposed", "J_meV": 0.06}, {"pair": "Ag–Ag", "distance_Å": 7.5, "neighbours": 2, "spins": "opposed", "J_meV": -0.71}, {"pair": "Ag–Ag", "distance_Å": 7.6, "neighbours": 2, "spins": "opposed", "J_meV": -0.31}]}, "structure": {"cell": {"a": 5.667, "b": 4.917, "c": 5.791, "beta": 106.8}, "sites": [["Ag", "2a", 0, 0, 0], ["Zn", "2d", 0.5, 0, 0.5], ["F", "4e", 0.1707, 0.1686, 0.4062], ["F", "4e", 0.3639, 0.6986, 0.6757]], "relaxed_in": "r²SCAN", "starting_structure": "a calculated one, made by putting other elements into a structure from the Materials Project or the Crystallography Open Database and relaxing it with the learned potential PET-OMat"}, "ground_state": {"method": "r²SCAN", "program": "dft", "energy_above_hull_meV_per_atom": 29, "magnetic_order": "antiferromagnetic"}, "notes_on_the_results": {"notes": ["They are fitted to E = −Σ J e·e over pairs of unit vectors, so a positive J favours parallel spins. There are 8 couplings, out to 7.6 Å, which take in those of longer bonds. Of the couplings, 2 are too small to tell from none, and taken as none. The fit has no separate term for 2 bonds within that reach. The fit misses the energies by 0.04 meV per spin, where those energies span 4.6 meV per spin. Divalent silver is like divalent copper, for which KCuF₃ came out over four times too warm, and it has hardly been tested here.", "All of one atom's couplings add up to: Ag +3.57 meV. In such a sum each counts as positive where it favours this order. In the model, parallel spins lie 4.6 meV per spin above this order, with the structure held.", "Cooled in UppASD, the model ends in a spiral or canted state, 0.08 meV per spin below this order. That gain is 4.3% of the cooled state's energy. In that state the Ag–Ag pairs at 3.80 Å that are parallel in this order have a mean cosine of −0.36, and the Ag–Ag pairs at 3.80 Å that are opposed in this order have a mean cosine of −0.36.", "In a classical Monte Carlo (UppASD) the cooled state orders at 8.4 K, against 14 K in mean field. Since that state isn't the collinear order that was calculated, neither of its temperatures is given as a value.", "The remaining notes are on the crystal's structure and ground state.", "Started from a learned potential's guess instead, DFT relaxes the crystal into another form, with space group P2_1/c and 12.16 Å³ per atom, which is 3 meV per atom lower.", "Without a U, the gap in r²SCAN of a compound with moments on an open d shell can be several times too narrow."]}, "run_times": {"this_property": ["r²SCAN single point, 20 runs (spin-polarised): from 8 s (12 atoms, 120 k-points) to 25 s (24 atoms, 72 k-points) on 16 vCPUs (AMD EPYC), summing to 5.1 min.", "r²SCAN single point (12 atoms, 120 k-points, spin-polarised): 29 s on 4 vCPUs (AMD EPYC).", "UppASD, classical Heisenberg Monte Carlo temperature scan with the model's ground state (4 spins and 32 couplings per cell, supercells of some thousands of spins): 34 s on 16 vCPUs (AMD EPYC).", "Together these used 93 vCPU-minutes."]}}